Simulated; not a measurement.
{"step": "Al(CH3)3* → Al(CH3)2* + CH3*", "covered_by": "CH2CHCH2*, 3 in the cell, or 3.0 a nm²", "face": "RhAl(110)", "about": "Part of a network of reactions for the thermal atomic layer deposition of RhAl on itself. The slab was cut from the crystal at rev-vdW-DF2's lattice (a = 2.990 Å), and is 6.4 Å thick, with its lowest 50% of atoms held and Al and Rh outermost. In rev-vdW-DF2 it had the lowest surface energy of 8 endings of 5 low-index faces that aren't polar, each in its smallest cell, at chemical potentials midway between those of the film's equilibria with its two neighbouring solids. In rev-vdW-DF2's tests of this slab with Cl, CO and an adatom, a finer k-mesh than the energies' moved an energy of adsorption by up to 0.04 eV (2.3%), a wider cell (where the site was the same) by 0.009 eV (0.5%), and more held layers by 0.06 eV (3.7%), where the percentages are of those energies' mean size.", "method": "Plane-wave PAW DFT in our DFT code. rev-vdW-DF2 made the structures and vibrations, from starts that learned potentials proposed, and r²SCAN+rVV10, optB88-vdW and RPBE are single points on those structures. optB88-vdW is close kin to rev-vdW-DF2, so their agreement shows little. RPBE has no dispersion, so it binds large fragments too weakly, to the slab and to each other. A star marks what is adsorbed. Energies are electronic, with no zero-point energy unless they say so. PET-MAD ran with D3 dispersion. The slab is Al32Rh32, with its lowest 32 atoms held, in a cell of 1.01 nm² by 25 Å, with a dipole correction. Its k-mesh is 2×2 shifted for structures and 3×3 for energies, which are extrapolated from a Gaussian smearing of 0.2 eV. Each energy had a search for lower electronic states. rev-vdW-DF2's also tested for a magnet, and the other methods have spin only where it found one. In a bond or a structure the slab's atoms are marked (s) and the layer's (l), and z is from the slab's highest atom under the layer alone. Atoms count as bonded within 1.22 times the sum of their covalent radii plus 0.1 Å, and hollows of different stacking aren't told apart. Wavenumbers are with the slab held still, so by the reduced mass the stretch of a bond to one of its atoms is too low, by up to about half where that atom is much the lighter. The layer is held still too, so the stretch of a heavy atom's bond to one of its light atoms can be several times too low. The layer's copies are spectators, and whatever the equation names is added to them. Every structure has that same count, which stay whole on the slab but are arranged anew, and its energy is taken against the layer alone, as its own search arranged it, which needn't be the lowest way. What is added can squeeze the spectators into the rest of a small cell, which can cost more than on a wide face at this coverage. Only a metal atom that is added, bare or in a complex, may bond to spectators, and not if one of its ligands is their like. Any other bond to one counts as another species, and so as another step. Whether such a layer would form, or last at a process's temperature, isn't tested here. Each reactant and product is at its lowest found, in a cell of its own with the whole layer. But Al(CH3)3* was sought by landing the free molecule, so a lower form may lie behind a barrier. A path may pass through such a form, and the values still count from the given one.", "the_layer_alone_in_rev-vdW-DF2": {"copies_by_their_bonds": {"C to 1 Rh (×3)": 3}}, "search": "The learned potential PET-MAD began 18 scans and 40 guesses with the bonds half made, tried tops in 80 further arrangements of the spectators, and refined the lowest. DFT tried 2 of its lowest paths, and a lower one may exist. Moves between sites, of the spectators too, are taken to be faster than the step.", "known_errors": ["Against 15 barriers of small molecules on Ru, Rh, Ir and NiAl, derived from measurements (three are those of functionals that match molecular beams, one of them RPBE), the mean absolute error was 0.41 eV (46% of the mean size) in rev-vdW-DF2, 0.50 (55%) in r²SCAN+rVV10, 0.35 (39%) in optB88-vdW and 0.16 (18%) in RPBE. On average rev-vdW-DF2 put the 7 from the gas 0.56 eV (77%) too low, the 5 splittings on the surface 0.29 eV (31%) too low and the 3 recombinations 0.28 eV (22%) too high. In rev-vdW-DF2, 29 differences between them of over 0.2 eV (0.87 on average) were 58% off, and 86% had the right sign. So rev-vdW-DF2 missed our pass mark (0.2 eV and 25%, with differences under 50% off and 85% right in sign). RPBE met it. Trends between faces are barely tested. No measured case had a halogen, a precursor or a large ligand, or was on Mo or a silicide.", "In all 26 whole reactions that were checked against tabulated enthalpies (of metal halides, carbonyls and RuO₄), all four methods put the way from the gaseous precursor to the film too far uphill, by a mean 1.6 to 1.9 eV a molecule (47% to 57% of the mean size). Their spread doesn't show this error, and how it's shared among the steps is unknown.", "That check is of clean faces. Among spectators only two values were checked, water's binding among O on Ru and CO's barrier to burning among O on Rh (with 0.44 of a layer, against the measured 0.5), and the mean absolute error was 0.18 eV (20% of the mean size) in rev-vdW-DF2, 0.33 (37%) in r²SCAN+rVV10, 0.18 (21%) in optB88-vdW and 0.27 (30%) in RPBE. These are too few for a pass.", "A lower arrangement may exist. A fragment that is no step's reactant has seldom had such a start.", "Of 161 random states and tops on covered faces, a search twice as long from another seed found one lower by over 0.1 eV for 29 (18%), by 1.12 eV at most, and only a higher one for 25. It found one for 1 of the 2 that had none.", "In 14 random cases with no spin in the narrower cells, VASP's r²SCAN+rVV10 gave the saddles' heights over their two ends within 0.008 eV of this program's on average (1.0% of their mean size), and 0.04 eV at worst."], "outcome": "The top is a saddle that was converged on DFT's forces, with a negative curvature along its mode. DFT relaxations from its two sides gave the structures before and after it. Those could stop at 0.05 eV/Å, so either may be a shelf and no true minimum.", "top_above_the_reactants_eV": {"covered": {"r²SCAN+rVV10": 0.92, "optB88-vdW": 0.72, "RPBE": 0.82}, "clean": {"rev-vdW-DF2": 0.0, "r²SCAN+rVV10": -0.03, "optB88-vdW": 0.03, "RPBE": 0.02}}, "top_above_the_free_molecule_eV": {"covered": {"r²SCAN+rVV10": -0.53, "optB88-vdW": -0.44, "RPBE": 1.28, "signs": "differ, but only by RPBE's"}, "clean": {"rev-vdW-DF2": -1.47, "r²SCAN+rVV10": -1.7, "optB88-vdW": -1.39, "RPBE": -0.4}}, "top_above_the_products_eV": {"covered": {"r²SCAN+rVV10": 1.35, "optB88-vdW": 1.21, "RPBE": 1.54}, "clean": {"rev-vdW-DF2": 0.13, "r²SCAN+rVV10": 0.27, "optB88-vdW": 0.05, "RPBE": 0.07}}, "reaction_energy_eV": {"covered": {"rev-vdW-DF2": -0.47, "r²SCAN+rVV10": -0.43, "optB88-vdW": -0.5, "RPBE": -0.72, "range": "0.29 eV, 55% of their mean size (0.07 eV without RPBE)", "signs": "agree"}, "clean": {"rev-vdW-DF2": -0.13, "r²SCAN+rVV10": -0.29, "optB88-vdW": -0.01, "RPBE": -0.05}}, "rise_of_the_top_from_the_clean_face_eV": {"r²SCAN+rVV10": 1.16, "optB88-vdW": 0.95, "RPBE": 1.68, "signs": "agree"}, "entrance": "PET-MAD pressed the molecule through the layer onto the slab and lifted it off in several ways, and DFT relaxed only the highest point of the lowest one or two, with the height of its centre held and springs that keep its bonds from stretching far, which can raise it. A point whose layer then moved by over 0.8 Å is passed over, so the easiest way in may be lower. It lay 5.1 Å from the slab, and at -0.18 eV against the free molecule in rev-vdW-DF2. So no clear barrier over the gas was seen, but the potential may hide one further in. The layer moved by up to 0.3 Å in that relaxation, so a point further in may lie higher.", "rates": {"about": "By transition-state theory, at kT/h over the highest in free energy of the top and the two sides, with no tunnelling, diffusion or count of equivalent paths. Where two fragments meet, a constant is per site, and is to be multiplied by both coverages. The adsorbate's atoms vibrate harmonically on a rigid slab, with imaginary modes and those under 50 cm⁻¹ raised to that, which understates the entropy of what is loosely bound. They leave out the layer's own vibrations and the entropy of its arrangements.", "°C": [200, 300, 400], "forward": {"rev-vdW-DF2_zero_point_change_to_the_top_eV": -0.07, "rev-vdW-DF2_prefactor_over_the_top_at_300_°C_per_s": "1.2e+13", "log10_rate_constant_per_s": {"rev-vdW-DF2": [4.6, 6.2, 7.2], "r²SCAN+rVV10": [3.9, 5.6, 6.7], "optB88-vdW": [6.1, 7.3, 8.2], "RPBE": [5.0, 6.5, 7.5], "range": [2.2, 1.7, 1.5], "range_without_RPBE": [2.2, 1.7, 1.5]}}, "backward": {"rev-vdW-DF2_zero_point_change_to_the_top_eV": -0.02, "rev-vdW-DF2_prefactor_over_the_top_at_300_°C_per_s": "7.7e+11", "log10_rate_constant_per_s": {"rev-vdW-DF2": [-2.0, 0.4, 2.1], "r²SCAN+rVV10": [-2.3, 0.2, 1.9], "optB88-vdW": [-0.8, 1.4, 2.9], "RPBE": [-4.3, -1.5, 0.5], "range": [3.5, 2.9, 2.4], "range_without_RPBE": [1.5, 1.2, 1.0]}}, "from_the_gas": {"about": "Of an ideal gas that is trapped at every collision, and then either leaves or takes this step, on 15 sites a nm². It assumes a free way to where the path begins, which may be a ready hole in the layer, so the real chance may be orders of magnitude lower.", "collisions_per_site_and_s_at_10_Pa": [9500.0, 8600.0, 8000.0], "log10_chance_per_collision_if_the_way_in_is_free": {"rev-vdW-DF2": [-3.3, -3.7, -4.0], "r²SCAN+rVV10": [-1.0, -1.8, -2.4], "optB88-vdW": [-1.9, -2.6, -3.0], "RPBE": [-20.3, -17.8, -16.0], "range": [19.3, 16.0, 13.6], "range_without_RPBE": [2.3, 1.9, 1.6]}}}, "in_rev-vdW-DF2": {"apart": {"Al(CH3)3*": "Al to 1 Al and 2 Rh; C to 1 Rh", "Al(CH3)2*": "Al to 2 Al and 2 Rh", "CH3*": "C to 1 Rh"}, "along_the_path": {"before": {"eV_against_the_top_on_the_structures_mesh": -0.22, "parting_Al1–C2_Å": 2.18, "bonded": "Al to 1 Al and 1 Rh; C to 1 Al"}, "top": {"eV_against_the_top_on_the_structures_mesh": 0.0, "parting_Al1–C2_Å": 3.26, "bonded": "Al to 1 Al and 1 Rh; C to 1 Al"}, "after": {"eV_against_the_top_on_the_structures_mesh": -0.12, "parting_Al1–C2_Å": 3.6, "bonded": "Al to 1 Al and 2 Rh; C to 1 Rh"}}, "at_the_top": {"bonds_to_the_slab_Å": {"Al1–Rh(s)": [2.45], "Al1–Al(s)": [3.08], "C2–Al(s)": [2.11]}, "own_bonds_Å": {"Al1–C6": 2.0, "Al1–C10": 2.0}, "bader_charge_e": -0.08, "bader_charges_e": {"Al1": 2.05, "C2": -0.64, "C6": -0.68, "C10": -0.68}, "work_function_eV": {"the_layer_alone": 3.93, "with_it": 4.21}, "wavenumbers_cm-1": "69 82 102 120 133 140 167 185 205 237 240 288 369 470 541 554 562 609 614 620 706 1131 1148 1164 1358 1386 1392 1400 1401 1410 2836 2902 2912 2949 2964 2969 2999 3012 3025", "to_the_nearest_spectators_Å": ["H3–H(l) 1.99", "H8–H(l) 2.37", "Al1–H(l) 2.55"], "structure_Å": "Al1 0.00 0.00 2.25; C2 1.10 -3.05 1.98; H3 1.52 -2.39 2.75; H4 1.69 -3.99 2.08; H5 0.06 -3.28 2.28; C6 1.37 0.43 3.64; H7 0.93 1.13 4.37; H8 2.32 0.87 3.30; H9 1.61 -0.48 4.22; C10 -1.56 -0.68 3.30; H11 -1.80 -0.01 4.14; H12 -1.26 -1.65 3.75; H13 -2.48 -0.87 2.73; Al(s) 1.16 -1.96 0.18; Rh(s) 0.28 0.44 -0.14; H(l) 2.99 -1.10 2.41; H(l) 3.29 2.84 2.42; H(l) -0.46 2.40 3.01"}}, "notes": ["On the clean face, the Al–C distance is already 2.81 Å in the minimum before the saddle, which is past what counts as a bond.", "In RPBE the reactant lies above the free molecule at this structure, so barriers and rates from that state mean little there."], "doubts": ["Some of these results are doubtful; see the notes after them."], "notes_on_the_results": {"doubts": ["On a rigid slab the saddle has no imaginary mode, so its lowest one is left out of the rates."]}, "run_times": ["a search for a fragment's layers with the learned potential PET-MAD (144 atoms): 6,071 s on 16 vCPUs (AMD EPYC).", "anneals by molecular dynamics, and relaxations with a learned potential, and not DFT (88 atoms): 100 s on one shared H100.", "relaxations with a learned potential, and not DFT (88 atoms): 2 s on one shared H100.", "rev-vdW-DF2 relaxation of a slab in our DFT code, 5 runs (88 atoms): 99 to 197 s each on 16 vCPUs (AMD EPYC, Intel Xeon).", "rev-vdW-DF2 single point on a slab in our DFT code, with a search for lower electronic states, 3 runs (88 to 101 atoms): 27 to 284 s each on 16 vCPUs (Intel Xeon).", "a search for a fragment's poses with the learned potential PET-MAD (77 atoms): 638 s on 16 vCPUs (Intel Xeon).", "a search for a step's saddles with the learned potential PET-MAD, 2 runs (77 to 101 atoms): 667 to 1,823 s each on 16 vCPUs (AMD EPYC).", "a search for a fragment's poses among spectators with the learned potential PET-MAD (101 atoms): 806 s on 16 vCPUs (AMD EPYC).", "rev-vdW-DF2 search for a saddle and its ends in our DFT code, with the learned potential PET-MAD choosing the steps (101 atoms): 1,067 s on 16 vCPUs (Intel Xeon).", "r²SCAN+rVV10 single point on a slab in our DFT code, with a search for lower electronic states, 2 runs (88 to 101 atoms): 136 to 311 s each on 16 vCPUs (AMD EPYC, Intel Xeon).", "optB88-vdW single point on a slab in our DFT code, with a search for lower electronic states, 2 runs (88 to 101 atoms): 46 to 88 s each on 16 vCPUs (AMD EPYC, Intel Xeon).", "RPBE single point on a slab in our DFT code, with a search for lower electronic states, 2 runs (88 to 101 atoms): 26 to 42 s each on 16 vCPUs (AMD EPYC).", "rev-vdW-DF2 force constants of an adsorbate by finite differences in our DFT code, 3 runs (101 atoms): 300 to 704 s each on 16 vCPUs (AMD EPYC, Intel Xeon)."]}